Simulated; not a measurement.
{"formula": "ScHfPt4In2", "space_group": "P-6m2", "property": "orbital make-up of the electronic states", "method": {"name": "r²SCAN, with Löwdin's projections of the states", "program": "our DFT code", "known_error": "In our tests on 61 crystals, our DFT code and VASP agreed within 0.05 eV on a centre and 1 point on a share nine times in ten, but another choice of orbitals often changes a share by 10 to 60% of itself, and typically moves a centre by 0.1 eV, or by 0.3 for an early metal's d and 0.7 for a metal's p."}, "notes": ["Our DFT code projects the states on free atoms' orbitals, made orthogonal by Löwdin's method, and our own script averages over energy, so counts and shares are approximate.", "A shell's centre is the mean energy of the middle 80% of its filled states, over all its element's atoms, and its marks are the means around their 10% and 90% points. Its count includes its share of the bonds, so a formally empty shell has one too.", "Energies are from the Fermi level, and states are counted down to −12 eV, or −17 for Sc 3d, Hf 5d, In 5s and In 5p. A shell may have gaps between its marks, so its centre is a mean and needn't be a level. Weight in a distant band can pull a mark far out, and the centre too.", "Densities of states are of both spins, and are converged to about 5%, except beside narrow peaks and in dips. Those at the Fermi level are averaged over about 0.1 eV, so beside a steep edge they take in its tail.", "The rest of the states lies in shells that aren't named, such as most elements' outer s, or in no orbital, as between the atoms. Most metals' empty p shells aren't projected on, so their neighbours' counts and shares take in part of that weight.", "The d shell of Sc is wide enough to take in part of the neighbours' states, so its weight in the filled states and at the Fermi level can be too high.", "These states are calculated without spin–orbit coupling, which would split Hf 5d, In 5p and Pt 5d."], "values": {"filled_shells": {"Sc 3d": {"electrons_per_atom": 1.7, "centre_eV": -2.35, "lower_mark_eV": -5.7, "upper_mark_eV": -0.3}, "Hf 5d": {"electrons_per_atom": 2.8, "centre_eV": -2.94, "lower_mark_eV": -6.0, "upper_mark_eV": -0.4}, "Pt 5d": {"electrons_per_atom": 9.0, "centre_eV": -3.53, "lower_mark_eV": -5.2, "upper_mark_eV": -1.7}, "In 5s": {"electrons_per_atom": 1.2, "centre_eV": -6.46, "lower_mark_eV": -8.7, "upper_mark_eV": -1.5}, "In 5p": {"electrons_per_atom": 2.3, "centre_eV": -3.59, "lower_mark_eV": -6.7, "upper_mark_eV": -0.4}}, "states_at_the_fermi_level_per_eV_per_atom": 0.55, "mean_states_per_eV_per_atom_in_ranges_from_the_fermi_level": {"−1.5 to 0 eV": 0.48, "−0.3 to 0 eV": 0.57, "0 to 0.3 eV": 0.51, "0 to 1.5 eV": 0.41}, "shares_at_the_fermi_level_percent": {"In 5p": 29, "Pt 5d": 21, "Hf 5d": 19, "Sc 3d": 16, "In 5s": 2, "the rest": 14}, "states_at_the_fermi_level_per_eV_per_atom_of_its_element": {"Sc 3d": 0.69, "Hf 5d": 0.82, "Pt 5d": 0.23, "In 5s": 0.037, "In 5p": 0.64}}, "structure": {"cell": {"a": 4.47, "c": 8.593}, "sites": [["Sc", "1a", 0, 0, 0], ["Hf", "1d", "1/3", "2/3", 0.5], ["Pt", "2g", 0, 0, 0.3434], ["Pt", "2h", "1/3", "2/3", 0.1616], ["In", "2i", "2/3", "1/3", 0.2423]], "relaxed_in": "r²SCAN", "starting_structure": "a calculated one from the Open Quantum Materials Database"}, "ground_state": {"method": "r²SCAN", "program": "our DFT code", "energy_above_hull_meV_per_atom": 50, "magnetic_order": "none"}, "notes_on_the_results": {"notes": ["Within 1.5 eV of the Fermi level the density of states, per eV and atom and averaged over about 0.1 eV, is highest (0.91) at the lower end of that range. Within 1.5 eV of the Fermi level it is lowest (0.17) at +0.80 eV."]}, "run_times": {"this_property": ["Our DFT code, r²SCAN single point with density of states (8 atoms, 324 k-points, 2,312-point k-mesh for the density of states): 55 s on 4 vCPUs (AMD EPYC)."]}}